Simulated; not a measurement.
{"formula": "Sr2SiTe2S2", "space_group": "P2_1/m", "property": "electronic permittivity and Born charges", "method": {"name": "HSE06 perturbation theory, with the ions held, on the structure from r²SCAN+rVV10", "program": "dft", "known_error": "In our tests of HSE06 on 19 crystals without moments, the electronic permittivity was typically 2% from the measured one, and at worst 35% too low."}, "notes": ["The indices and the reflectance, at normal incidence, hold well below the gap and above the vibrations, and the polarisability is by Clausius and Mossotti's relation. A single permittivity is a mean over directions, and the single index and the reflectance follow from the mean electronic permittivity. The principal indices are listed lowest first, and the birefringence is their spread.", "Tensors have x along a and y in the plane of a and b, and a Born tensor is that of the atom at its site's listed position, with a row for each direction of the field. An element's sites are numbered in the structure's order.", "The structure's stability wasn't tested in HSE06.", "The values leave out spin–orbit coupling.", "The remaining notes are on the crystal's structure and ground state.", "The gap in r²SCAN+rVV10 is typically 20 to 30% too narrow, by our tests."], "caution": "Some of these results are doubtful; see the notes after them.", "values": {"electronic_permittivity": 5.71, "refractive_index": 2.39, "principal_refractive_indices": [2.339, 2.341, 2.484], "birefringence": 0.145, "reflectance_below_the_gap": 0.168, "electronic_polarisability_Å3_per_formula_unit": 28.8, "electronic_permittivity_tensor": [[5.54, 0, -0.19], [0, 5.47, 0], [-0.19, 0, 6.11]], "born_charges_e": [{"site": "Sr1", "mean": 2.8, "tensor": [[2.58, 0, 0.35], [0, 2.7, 0], [0.11, 0, 3.13]]}, {"site": "Sr2", "mean": 2.46, "tensor": [[2.78, 0, -0.22], [0, 2.63, 0], [0, 0, 1.98]]}, {"site": "Si", "mean": 2.46, "tensor": [[2.41, 0, -0.21], [0, 1.98, 0], [-0.19, 0, 2.99]]}, {"site": "Te1", "mean": -1.92, "tensor": [[-2.35, 0, 0.5], [0, -1.49, 0], [0.74, 0, -1.93]]}, {"site": "Te2", "mean": -1.8, "tensor": [[-1.51, 0, -0.31], [0, -1.47, 0], [-0.59, 0, -2.42]]}, {"site": "S", "mean": -2.0, "tensor": [[-1.96, -0.19, -0.05], [-0.24, -2.18, -0.1], [-0.04, -0.05, -1.87]]}]}, "structure": {"cell": {"a": 7.127, "b": 6.79, "c": 8.57, "beta": 107.42}, "sites": [["Sr", "2e", 0.2045, 0.25, 0.05], ["Sr", "2e", 0.217, 0.25, 0.5551], ["Si", "2e", 0.7834, 0.25, 0.6945], ["Te", "2e", 0.6057, 0.25, 0.9052], ["Te", "2e", 0.6044, 0.25, 0.3969], ["S", "4f", 0.0197, 0.5058, 0.2555]], "relaxed_in": "r²SCAN+rVV10", "starting_structure": "a guess, made by putting other elements into another crystal's structure, and relaxing or resizing it with learned potentials"}, "ground_state": {"method": "r²SCAN+rVV10", "program": "dft", "energy_above_hull_meV_per_atom": 0, "magnetic_order": "none"}, "notes_on_the_results": {"notes": ["Those differ slightly, which adds to the error of any difference between the runs, and can by itself fail a check.", "The field's first k-mesh was too coarse, so HSE06's response is from a finer one.", "Where the gap without exact exchange is narrow or closed, as it is here, HSE06's electronic permittivity can be far off."]}, "run_times": {"this_property": ["HSE06 single point (14 atoms, 18 k-points): 13 s on 16 vCPUs (AMD EPYC).", "HSE06 DFPT permittivity and Born charges with their ground state (14 atoms, 18 k-points): 11 min on 32 vCPUs (AMD EPYC).", "r²SCAN DFPT permittivity and Born charges with their ground state (14 atoms, 18 k-points): 62 s on 16 vCPUs (AMD EPYC).", "r²SCAN DFPT permittivity and Born charges with their ground state (14 atoms, 40 k-points, further k-points of its own for the field's response): 73 s on 16 vCPUs (AMD EPYC).", "HSE06 DFPT permittivity and Born charges with their ground state (14 atoms, 48 k-points, further k-points of its own for the field's response): 2.5 min on 32 vCPUs (AMD EPYC).", "Together these used 8.0 vCPU-hours."]}}